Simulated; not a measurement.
{"formula": "RbGeSbSe3", "space_group": "P2_1/m", "property": "electric field gradients and quadrupole couplings", "method": {"name": "r²SCAN+rVV10", "program": "dft", "known_error": "In our tests on 74 crystals, 83 quadrupole couplings of various elements lay typically 10% from the measured ones, and within 25% four times in five, though small ones can be far off."}, "notes": ["The gradients are for atoms at rest. Vzz is the tensor's principal value of largest size. A coupling is the size of eQVzz/h, for the isotope's tabulated quadrupole moment Q (Stone, IAEA, INDC(NDS)-0833, 2021). A site's number counts its element's sites in the structure's order.", "Spin–orbit coupling is left out, which can move the gradients at and beside Sb. In our tests it moved some heavy elements' by next to nothing, and Bi's in Bi₂Se₃ by over half.", "The remaining notes are on the crystal's structure and ground state.", "Without spin–orbit coupling, a narrow gap in r²SCAN+rVV10 of a compound of Sb, Te, Hg or Tl can be too wide as well as too narrow."], "caution": "Some of these results are doubtful; see the notes after them.", "structure": {"cell": {"a": 8.696, "b": 3.992, "c": 11.225, "beta": 111.2}, "sites": [["Rb", "2e", 0.2368, 0.25, 0.2843], ["Ge", "2e", 0.1248, 0.25, 0.5544], ["Sb", "2e", 0.6307, 0.25, 0.1551], ["Se", "2e", 0.1132, 0.25, 0.7704], ["Se", "2e", 0.6204, 0.25, 0.9055], ["Se", "2e", 0.6684, 0.25, 0.4267]], "relaxed_in": "r²SCAN+rVV10", "starting_structure": "a calculated one from the Alexandria database"}, "values": {"sites": {"Rb": {"Vzz_1e21_V_per_m2": -3.24, "asymmetry": 0.92, "isotope": "87Rb", "quadrupole_coupling_size_MHz": 10.5, "highest_NQR_line_MHz": 5.93}, "Ge": {"Vzz_1e21_V_per_m2": -8.16, "asymmetry": 0.18, "isotope": "73Ge", "quadrupole_coupling_size_MHz": 38.7, "highest_NQR_line_MHz": 6.43}, "Sb": {"Vzz_1e21_V_per_m2": 0.99, "asymmetry": 0.78, "Vzz_axis": "along a", "isotope": "121Sb", "quadrupole_coupling_size_MHz": 13.0, "highest_NQR_line_MHz": 3.56}, "Se1": {"Vzz_1e21_V_per_m2": 12.3, "asymmetry": 0.39}, "Se2": {"Vzz_1e21_V_per_m2": 3.05, "asymmetry": 0.98}, "Se3": {"Vzz_1e21_V_per_m2": 12.0, "asymmetry": 0.75}}}, "ground_state": {"method": "r²SCAN+rVV10", "program": "dft", "energy_above_hull_meV_per_atom": 54, "magnetic_order": "none"}, "notes_on_the_results": {"notes": ["By Löwdin's projections, Sb's p orbital along the axis of Vzz holds 0.79 electrons, and the two across it 0.79 each on average. These counts move charge from anions to cations, so they compare only between sites with like neighbours, and to about 0.03 electron. In our tests an imbalance of under 0.2 electron followed the gradient poorly.", "Where the asymmetry is near 1, Vzz's sign and axis say little."]}, "run_times": {"this_property": ["r²SCAN+rVV10 single point with electric field gradients (12 atoms, 120 k-points): 13 s on 16 vCPUs (Intel Xeon).", "r²SCAN+rVV10 single point (12 atoms, 120 k-points): 20 s on 16 vCPUs (Intel Xeon).", "Together these used 8.8 vCPU-minutes."]}}